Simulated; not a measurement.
{"formula": "LuNi2O4", "space_group": "Fd-3m", "property": "band gap", "method": {"name": "HSE06, without phonons or spin–orbit coupling", "program": "dft", "known_error": "In our tests HSE06 and r²SCAN disagreed on which magnets are half-metals, as on Co₂MnSi and Co₂FeSi, and we have no test of one spin's gap against measurement."}, "notes": ["HSE06 exaggerates a metal's splitting of the spins, and can make a half-metal of one that really has no such gap, or no moments.", "The calculation keeps the crystal's symmetry, so it could miss a gap that needs orbitals or charges to order, or atoms to pair.", "The remaining notes are on the crystal's structure and ground state.", "r²SCAN+U can choose the wrong magnetic order, or give one to a crystal that really has none."], "caution": "The crystal's structure or ground state is in some doubt; see the notes after the results.", "values": {"band_gap_eV": 0.0, "gap_of_one_spin_eV": 5.15, "sizes_of_the_largest_moments_within_atomic_spheres_μB": {"Ni": 1.49}}, "structure": {"origin_choice": 2, "cell": {"a": 8.598}, "sites": [["Lu", "8a", 0.125, 0.125, 0.125], ["Ni", "16d", 0.5, 0.5, 0.5], ["O", "32e", 0.2644, 0.2644, 0.2644]], "relaxed_in": "r²SCAN+U (U = 2.4 eV on Ni)", "starting_structure": "a calculated one from the Open Quantum Materials Database"}, "ground_state": {"method": "r²SCAN+U", "program": "dft", "energy_above_hull_meV_per_atom": 154, "band_gap_eV": 0.0, "magnetic_order": "ferromagnetic"}, "notes_on_the_results": {"notes": ["It is a half-metal in HSE06: the minority spin has a gap of 5.15 eV, with the Fermi level about 1.4 eV above the gap's lower edge.", "In r²SCAN+U it is a half-metal too.", "The remaining notes are on the crystal's structure and ground state.", "The crystal comes out as a metal with its U, which suits insulators: a U favours moments, and an order of charges or orbitals that would open a gap can be missed."]}, "run_times": {"this_property": ["HSE06 single point with band energies, 2 runs (14 atoms, 5×5×5 k-mesh, bands at 8 k-points, spin-polarised): 4.8 to 5.7 min each on 16 vCPUs (AMD EPYC).", "PBEsol+U single point, 2 runs (14 atoms, 16 k-points, spin-polarised): 7 s each on 4 vCPUs (AMD EPYC).", "PBEsol+U search for the lowest filling of the orbitals (14 atoms, 16 k-points, spin-polarised, light settings): 10 s on 4 vCPUs (AMD EPYC).", "Together these used 2.8 vCPU-hours."]}}